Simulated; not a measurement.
{"property": "formation energy and charge levels of a defect in a 2D semiconductor or insulator", "host": "monolayer MoSe₂ (2H)", "formula": "MoSe2", "defect": "Pd on a site of Mo beside an adatom of H", "symbol": "Pd_Mo–H_ad", "series": ["Atoms on a site of Mo, beside an adatom of H, in monolayer MoSe₂, with what is put in changing", "Monolayers with Pd on the site of a cation beside H as an adatom, with the host changing"], "method": "Plane-wave PAW DFT in our DFT code, on a free-standing monolayer that repeats only in its plane, with no symmetry and no vibrations. r²SCAN+rVV10 made 112 rough relaxations in a cell of 48 sites at one k-point, from different sites, remade bonds, random moves and net spins, and from the lowest neutral shapes among 120 relaxations in a learned potential. The search had no starts from the learned potential PET-MAD. In 3,051 other cases its starts gave a neutral form over 0.1 eV (4% of a typical gap) below the other first starts' in 1.0%, and such a form of another defect in 2.4%. That test covered only neutral states. r²SCAN+rVV10 relaxed the lowest few at each charge in the main cell of 108 sites at Γ, and HSE06, which has no dispersion here, relaxed the lowest few of those, and each charge's shape at the next. r²SCAN+rVV10 also tried HSE06's lowest. rev-vdW-DF2 relaxed only r²SCAN+rVV10's lowest, or failing that HSE06's. Each of these three functionals has its own lattice, which is held. Forces were brought under 0.025 eV/Å. The charges from −2 to +2 were tried. The screened hybrid is a single point on HSE06's structure. It is r²SCAN with a share of exact exchange that follows the sheet's calculated screening, from 6% at short range to 100% at long range. Spin–orbit coupling is only in the values that name it, which are single points with any moment along the normal. Each listed charge's lowest state in the main cell was tested by our DFT code's search for lower electronic states. A charged cell is corrected to a lone defect by our own form of the dielectric-slab correction (after Komsa and others, Phys. Rev. X 4, 031044), with r²SCAN+rVV10's static polarisabilities and the far atoms' potentials. The large cell has 243 sites.", "lab_check_and_known_error": "This kind missed its lab check for levels, sites and ionisation energies, and passed it for the type of doping. The levels were measured by tunnelling in Mo and W dichalcogenides on substrates, while these sheets are free, and are themselves uncertain by 0.1 to 0.35 eV. With spin–orbit shifts added, HSE06's one-electron levels missed 21 measured depths by 0.30 eV on average (14% of the gap, against a mark of 10%), mostly by being shallower, and ordered 87% of clearly different pairs rightly. Its charge transition levels missed 12 by 0.29 eV (15%), the screened hybrid's by 0.27 (14%), and both ordered only 55% rightly. HSE06 had the measured type of doping in 24 of 26 cases, and the site, shape or spin in 10 of 14, some of them measured on thicker crystals, and two hosts' ionisation energies missed by 3% on average. Before doubtful measurements were set aside those were 25 of 29, 10 of 15 and, for three hosts, 6%. No formation energy was checked against a measurement. In r²SCAN+rVV10, and mostly in Mo and W dichalcogenides, a cell about twice as large moved formation energies and levels by 0.02 eV on average (under 1% of the mean energy or gap), though a shallow carrier's can move by 0.2. In that functional VASP repeated 49 formation energies to 0.02 eV on average (0.7% of their mean size), and 99 levels to under 0.01 eV (0.3% of the gap). In 59 cases from across this kind, a search with three times the starts found an HSE06 state that was over 0.1 eV lower (4% of a typical gap) at 10 of 195 charges, by up to 0.85 eV, though at none in a Mo or W dichalcogenide.", "definitions": "A defect counts as named while its guests stay near their sites and no other atom leaves its own by most of a bond. Other defects of the same atoms, such as swaps, weren't searched in full. Charge transition levels are thermodynamic, between the lowest shapes and spins found at each charge, and include the weakly screened energy of charging a sheet in vacuum. Of the band gaps, only the screened hybrid's and G₀W₀'s have that energy too, so a level just beyond another method's edge (a negative depth) can be inside a free sheet's gap. The screened hybrid's depths can be a few tenths of an eV too large, as its gap is mostly wider than G₀W₀'s and lacks spin–orbit coupling. A substrate or a dielectric would narrow the gap, and make donors and acceptors shallower. A carrier spreads over the cell if its mean weight on the outer half of the atoms is over 60% of that on all. A charge that is only such a carrier isn't counted, and a method that doesn't hold a charge has no value for its levels. A defect that is positive at mid-gap acts as a donor, and one that is negative as an acceptor, while a neutral one may still be a deep trap. There two charges are given where a level lies within 0.1 eV, and a neutral defect's spread carrier counts as given up. The screening length is 2π times the in-plane polarisability. One-electron levels are Kohn–Sham eigenvalues above that method's valence band, aligned by the far atoms with no charge correction. They're among the ten bands on either side of the last filled one, less those that spread over the cell. Without spin or spin–orbit coupling each holds two electrons. HSE06's solid reservoirs have r²SCAN+rVV10's cells, which are scaled to its own minimum unless they hold layers, chains or molecules. In a limit that is rich in one of the host's elements, the monolayer sets the other's, and no further compound is considered. A method in which the monolayer is unstable against its elements has no such limits. Heights count from the bent sheet, and nearest atoms are in Å from the defect's middle, with z along the normal. Moments are Hirshfeld's. A small v is a vacancy.", "notes": ["HSE06 suits metals poorly, so its formation energies that rest on metallic Pd are less sure, though the levels don't rest on that. In HSE06, r²SCAN+rVV10 and rev-vdW-DF2 that metal has a cohesion of about 3.0, 4.4 and 4.0 eV an atom.", "Pd_Mo–H_ad(+1) has another spin within 0.05 eV in HSE06, so its spin is undecided.", "Pd_Mo–H_ad(+1) has opposed moments in HSE06, which favours them, so it may be a broken-symmetry stand-in for the true spin state. Its largest moment is 0.5 μB there, and 0.5 in r²SCAN+rVV10.", "Pd_Mo–H_ad(0) has opposed moments in HSE06, which favours them, so it may be a broken-symmetry stand-in for the true spin state. Its largest moment is 0.5 μB there, and 0.3 in r²SCAN+rVV10.", "Pd_Mo–H_ad(-1) has opposed moments in HSE06, which favours them, so it may be a broken-symmetry stand-in for the true spin state. Its largest moment is 0.6 μB there, and 0.0 in r²SCAN+rVV10.", "In HSE06 the level to the charge +2 lies well inside the valence band, and isn't listed.", "In HSE06 the level to the charge -2 lies well inside the conduction band, and isn't listed."], "host_values": {"lattice_constants_Å": {"HSE06": [3.281], "r²SCAN+rVV10": [3.304], "rev-vdW-DF2": [3.304]}, "bonds_in_HSE06_Å": {"Mo–Se": [2.51]}, "band_gap_eV": {"HSE06": 1.98, "screened hybrid": 2.44, "r²SCAN+rVV10": 1.57, "rev-vdW-DF2": 1.49, "r²SCAN+rVV10 with spin–orbit coupling": 1.46, "G₀W₀ from r²SCAN, on HSE06's structure": 2.18}, "valence_band_from_the_vacuum_eV": {"HSE06": -5.72, "screened hybrid": -5.99, "r²SCAN+rVV10": -5.58, "rev-vdW-DF2": -5.53, "r²SCAN+rVV10 with spin–orbit coupling": -5.48}, "static_screening_length_in_r²SCAN+rVV10_Å": 49.5, "carriers_trapped_by_the_perfect_sheet": {"about": "In the same cells and methods, the sheet with no defect was searched for a pair of holes or of electrons that traps itself, from joined atoms and broken bonds, and in HSE06 for a single carrier, from a few distortions. A positive depth means that they are lower trapped than in the band, and a negative one that the state is metastable. No barrier to trapping was calculated, and none of this was checked against a measurement.", "states": [{"carriers": "an electron", "structure_in_HSE06": "No bond is made or broken. The largest moment is 0.53 μB, on Mo.", "transition": "(0/-1)", "below_the_conduction_band_eV": {"HSE06": -0.29, "screened hybrid": -0.07}}]}, "formation_energy_eV_per_formula_unit": {"HSE06": -2.31, "r²SCAN+rVV10": -2.05, "rev-vdW-DF2": -1.85}}, "formation_energy_when_neutral_eV": {"from fcc Pd, H₂ gas and bcc Mo": {"HSE06": 3.74, "r²SCAN+rVV10": 3.72, "rev-vdW-DF2": 3.64, "r²SCAN+rVV10 in the large cell": 3.71}, "on the two limits": "They are lower bounds, since a guest's own compounds with the host's elements may form first, which can raise them by several eV.", "Mo-rich, with Pd from fcc Pd and H from H₂ gas": {"HSE06": 3.74, "r²SCAN+rVV10": 3.72, "rev-vdW-DF2": 3.64}, "Se-rich, with Pd from fcc Pd and H from H₂ gas": {"HSE06": 1.43, "r²SCAN+rVV10": 1.67, "rev-vdW-DF2": 1.79}}, "energy_to_part_it_into_its_two_neutral_defects_eV": {"HSE06": 2.08, "r²SCAN+rVV10": 1.98, "rev-vdW-DF2": 1.99}, "charge_with_the_Fermi_level_at_mid_gap": {"HSE06": "0", "screened hybrid": "0", "r²SCAN+rVV10": "0", "rev-vdW-DF2": "0"}, "charges_stable_within_the_gap": {"HSE06": [1, 0, -1], "screened hybrid": [1, 0, -1]}, "charge_transition_levels": [{"transition": "(+1/0)", "from_the_vacuum_eV": {"HSE06": -5.18, "screened hybrid": -5.16, "r²SCAN+rVV10": -5.21, "rev-vdW-DF2": -5.3, "r²SCAN+rVV10 with spin–orbit coupling": -5.2, "r²SCAN+rVV10 in the large cell": -5.21}, "above_the_valence_band_eV": {"HSE06": 0.54, "screened hybrid": 0.82, "r²SCAN+rVV10": 0.38, "rev-vdW-DF2": 0.24, "r²SCAN+rVV10 with spin–orbit coupling": 0.28, "r²SCAN+rVV10 in the large cell": 0.37}, "below_the_conduction_band_eV": {"HSE06": 1.43, "screened hybrid": 1.61, "r²SCAN+rVV10": 1.2, "rev-vdW-DF2": 1.26, "r²SCAN+rVV10 with spin–orbit coupling": 1.18, "r²SCAN+rVV10 in the large cell": 1.2}}, {"transition": "(0/-1)", "from_the_vacuum_eV": {"HSE06": -4.44, "screened hybrid": -4.4, "r²SCAN+rVV10": -4.42, "rev-vdW-DF2": -4.47, "r²SCAN+rVV10 with spin–orbit coupling": -4.41, "r²SCAN+rVV10 in the large cell": -4.41}, "above_the_valence_band_eV": {"HSE06": 1.28, "screened hybrid": 1.58, "r²SCAN+rVV10": 1.16, "rev-vdW-DF2": 1.07, "r²SCAN+rVV10 with spin–orbit coupling": 1.07, "r²SCAN+rVV10 in the large cell": 1.17}, "below_the_conduction_band_eV": {"HSE06": 0.69, "screened hybrid": 0.85, "r²SCAN+rVV10": 0.41, "rev-vdW-DF2": 0.43, "r²SCAN+rVV10 with spin–orbit coupling": 0.4, "r²SCAN+rVV10 in the large cell": 0.4}}], "agreement_of_the_methods": "HSE06, r²SCAN+rVV10 and rev-vdW-DF2 agree on the sign of the formation energy from the elements, and span 0.10 eV, or 3% of the largest. HSE06, screened hybrid, r²SCAN+rVV10 and rev-vdW-DF2 agree on its charge at mid-gap. From the vacuum, the 4 functionals' (+1/0) levels span 0.14 eV, or 7% of HSE06's gap. From the vacuum, the 4 functionals' (0/-1) levels span 0.07 eV, or 4% of HSE06's gap.", "states": [{"charge": 1, "method": "HSE06", "net_spin_μB": 0, "structure": "One Pd lies 0.19 Å along the normal and 0.57 Å sideways from a site of Mo, with 5 Se at 2.42 (×2), 2.45 (×2) and 2.60 Å and 4 Mo at 2.90 (×2) and 3.44 (×2) Å. From it, that site's other neighbours are 1 Se at 3.28 Å. One H lies 1.22 Å beyond the sheet's outer plane of atoms, leaning from its nearest atom, with 1 Se at 1.48 Å. The Pd and the H are 4.74 Å apart.", "largest_moments_μB": ["Mo 0.53", "Mo -0.53", "Mo -0.34", "Mo 0.34", "Mo 0.06", "Mo -0.06", "Mo -0.05"], "Bader_charges_e": ["Pd +0.06", "H -0.08"], "one_electron_levels_in_the_gap_eV": {"HSE06": ["0.13: up, filled, 62% on Mo, 33% on Se", "1.23: up, empty, 62% on Mo, 33% on Se, 5% on Pd", "1.35: up, empty, 54% on Mo, 35% on Se, 11% on Pd", "1.84: up, empty, 50% on Se, 33% on Mo, 18% on Pd", "1.91: up, empty, 56% on Mo, 36% on Se, 9% on Pd", "0.13: down, filled, 62% on Mo, 33% on Se", "1.23: down, empty, 62% on Mo, 33% on Se, 5% on Pd", "1.35: down, empty, 54% on Mo, 35% on Se, 11% on Pd", "1.84: down, empty, 50% on Se, 32% on Mo, 18% on Pd", "1.91: down, empty, 56% on Mo, 36% on Se, 9% on Pd"], "r²SCAN+rVV10 with spin–orbit coupling": ["0.10 (×2): filled", "0.71 (×2): empty", "0.86 (×2): empty", "1.26 (×2): empty", "1.40: empty"]}, "charge_correction_eV": 0.74, "nearest_atoms": ["Pd 1.54 0.89 -0.19", "H -1.54 -0.89 2.95", "Se -0.67 -0.39 1.87", "Se -0.48 -0.28 -1.31", "Se 1.03 2.68 -1.74", "Se 2.84 -0.44 -1.74", "Se 1.05 2.55 1.55", "Se 2.73 -0.37 1.55", "Se -2.28 -3.25 1.75", "Se -3.96 -0.35 1.75", "Mo 2.69 3.55 -0.07", "Mo 4.42 0.56 -0.07", "Mo -0.63 -2.32 0.14", "Mo -2.32 0.61 0.14", "Mo -0.65 3.54 -0.01", "Mo 2.74 -2.33 -0.01", "Se 4.35 2.51 -1.70", "Se 4.32 2.50 1.57", "Se 1.10 -3.22 1.70", "Se -2.24 2.57 1.70"], "next_states_found": [{"higher_by_eV": {"HSE06": 0.01}, "net_spin_μB": 2, "structure": "One Pd lies 0.19 Å along the normal and 0.56 Å sideways from a site of Mo, with 5 Se at 2.42 (×2), 2.45 (×2) and 2.60 Å and 4 Mo at 2.90 (×2) and 3.44 (×2) Å. From it, that site's other neighbours are 1 Se at 3.27 Å. One H lies 1.22 Å beyond the sheet's outer plane of atoms, leaning from its nearest atom, with 1 Se at 1.48 Å. The Pd and the H are 4.74 Å apart."}, {"higher_by_eV": {"HSE06": 0.22}, "net_spin_μB": 0, "structure": "One Pd lies 0.18 Å along the normal and 0.54 Å sideways from a site of Mo, with 5 Se at 2.43 (×3), 2.47 and 2.58 Å and 3 Mo at 2.88, 2.98 and 3.21 Å. From it, that site's other neighbours are 1 Se at 3.24 Å. One H lies 1.21 Å beyond the sheet's outer plane of atoms, leaning from its nearest atom, with 1 Se at 1.48 Å. The Pd and the H are 4.71 Å apart."}]}, {"charge": 0, "method": "HSE06", "net_spin_μB": 1, "structure": "One Pd lies 0.19 Å along the normal and 0.60 Å sideways from a site of Mo, with 5 Se at 2.42 (×2), 2.44 (×2) and 2.60 Å and 3 Mo at 2.86, 2.89 and 3.40 Å. From it, that site's other neighbours are 1 Se at 3.27 Å. One H lies 1.21 Å beyond the sheet's outer plane of atoms, leaning from its nearest atom, with 1 Se at 1.48 Å. The Pd and the H are 4.74 Å apart.", "largest_moments_μB": ["Mo -0.50", "Mo 0.49", "Mo 0.47", "Mo 0.35", "Se 0.12", "Mo -0.08", "Pd 0.06"], "Bader_charges_e": ["Pd +0.06", "H -0.09"], "one_electron_levels_in_the_gap_eV": {"HSE06": ["0.23: up, filled, 61% on Mo, 34% on Se, 5% on Pd", "0.49: up, filled, 60% on Mo, 35% on Se, 5% on Pd", "1.46: up, empty, 53% on Mo, 36% on Se, 11% on Pd", "0.44: down, filled, 64% on Mo, 32% on Se", "1.35: down, empty, 64% on Mo, 30% on Se, 6% on Pd", "1.57: down, empty, 46% on Mo, 42% on Se, 12% on Pd"], "r²SCAN+rVV10 with spin–orbit coupling": ["0.22: filled", "0.48 (×2): filled", "0.82: empty", "0.98: empty", "1.08: empty", "1.41 (×2): empty"]}, "nearest_atoms": ["Pd 1.56 0.86 -0.19", "H -1.56 -0.86 2.93", "Se -0.70 -0.35 1.84", "Se -0.51 -0.25 -1.31", "Se 0.97 2.65 -1.71", "Se 2.84 -0.47 -1.76", "Se 0.99 2.51 1.52", "Se 2.73 -0.39 1.55", "Se -2.31 -3.24 1.74", "Se -4.00 -0.34 1.75", "Mo 4.40 0.55 -0.08", "Mo 2.64 3.54 -0.07", "Mo -2.38 0.63 0.13", "Mo -0.66 -2.29 0.12", "Mo 2.72 -2.33 -0.02", "Mo -0.72 3.56 -0.01", "Se 4.31 2.51 -1.69", "Se 4.28 2.49 1.56", "Se -2.30 2.58 1.71", "Se 1.07 -3.20 1.69"], "next_states_found": [{"higher_by_eV": {"HSE06": 0.16}, "net_spin_μB": 3, "structure": "One Pd lies 0.18 Å along the normal and 0.58 Å sideways from a site of Mo, with 5 Se at 2.42 (×2), 2.44 (×2) and 2.63 Å and 4 Mo at 2.87, 2.92, 3.40 and 3.51 Å. From it, that site's other neighbours are 1 Se at 3.29 Å. One H lies 1.23 Å beyond the sheet's outer plane of atoms, leaning from its nearest atom, with 1 Se at 1.48 Å. The Pd and the H are 4.75 Å apart."}, {"higher_by_eV": {"HSE06": 0.17}, "net_spin_μB": 1, "structure": "One Pd lies 0.18 Å along the normal and 0.59 Å sideways from a site of Mo, with 5 Se at 2.42 (×2), 2.44 (×2) and 2.63 Å and 4 Mo at 2.87, 2.89, 3.43 and 3.51 Å. From it, that site's other neighbours are 1 Se at 3.29 Å. One H lies 1.23 Å beyond the sheet's outer plane of atoms, leaning from its nearest atom, with 1 Se at 1.48 Å. The Pd and the H are 4.76 Å apart. Its moments are opposed (a broken-symmetry state), so this isn't a true gap between multiplets."}]}, {"charge": -1, "method": "HSE06", "net_spin_μB": 0, "structure": "One Pd lies 0.20 Å along the normal and 0.63 Å sideways from a site of Mo, with 5 Se at 2.42 (×4) and 2.59 Å and 4 Mo at 2.86 (×2) and 3.50 (×2) Å. From it, that site's other neighbours are 1 Se at 3.28 Å. One H lies 1.20 Å beyond the sheet's outer plane of atoms, leaning from its nearest atom, with 1 Se at 1.49 Å. The Pd and the H are 4.76 Å apart.", "largest_moments_μB": ["Mo 0.58", "Mo 0.58", "Mo -0.56", "Mo -0.56", "Mo -0.11", "Mo -0.11", "Se 0.10"], "Bader_charges_e": ["Pd +0.07", "H -0.11"], "one_electron_levels_in_the_gap_eV": {"HSE06": ["0.54 (×2): up, filled, 60% on Mo, 36% on Se", "1.67: up, empty, 53% on Mo, 35% on Se, 11% on Pd", "0.34: down, filled, 66% on Mo, 31% on Se", "0.65: down, filled, 62% on Mo, 32% on Se, 6% on Pd", "1.70: down, empty, 45% on Mo, 43% on Se, 12% on Pd"], "r²SCAN+rVV10 with spin–orbit coupling": ["0.50 (×2): filled", "0.70 (×2): filled", "1.19 (×2): empty"]}, "charge_correction_eV": 0.7, "nearest_atoms": ["Pd 1.55 0.90 -0.20", "H -1.55 -0.90 2.93", "Se -0.69 -0.40 1.82", "Se -0.49 -0.28 -1.28", "Se 2.79 -0.50 -1.74", "Se 0.96 2.66 -1.74", "Se 0.98 2.51 1.52", "Se 2.67 -0.41 1.52", "Se -2.34 -3.28 1.75", "Se -4.01 -0.39 1.75", "Mo 2.64 3.54 -0.08", "Mo 4.38 0.52 -0.08", "Mo -2.40 0.57 0.13", "Mo -0.70 -2.36 0.13", "Mo 2.72 -2.40 -0.02", "Mo -0.72 3.56 -0.02", "Se 4.29 2.48 -1.70", "Se 4.26 2.46 1.55", "Se 1.05 -3.25 1.69", "Se -2.29 2.53 1.69"], "next_states_found": [{"higher_by_eV": {"HSE06": 0.13}, "net_spin_μB": 2, "structure": "One Pd lies 0.19 Å along the normal and 0.62 Å sideways from a site of Mo, with 5 Se at 2.42 (×4) and 2.62 Å and 3 Mo at 2.87 (×2) and 3.49 Å. From it, that site's other neighbours are 1 Se at 3.30 Å. One H lies 1.22 Å beyond the sheet's outer plane of atoms, leaning from its nearest atom, with 1 Se at 1.49 Å. The Pd and the H are 4.77 Å apart. Its moments are opposed (a broken-symmetry state), so this isn't a true gap between multiplets."}, {"higher_by_eV": {"HSE06": 0.34}, "net_spin_μB": 0, "structure": "One Pd lies 0.21 Å along the normal and 0.65 Å sideways from a site of Mo, with 5 Se at 2.41 (×2), 2.44 (×2) and 2.56 Å and 4 Mo at 2.85 (×2) and 3.51 (×2) Å. From it, that site's other neighbours are 1 Se at 3.60 Å. One H lies 1.73 Å along the normal and 0.73 Å sideways from a site of Mo, with 1 Se at 1.48 Å. The Pd and the H are 2.41 Å apart."}]}], "lowest_neutral_shapes_of_the_search": [{"method": "r²SCAN+rVV10, roughly, in the small cell", "above_the_lowest_eV": 0.0, "net_spin_μB": 1, "structure": "One Pd lies 0.20 Å along the normal and 0.60 Å sideways from a site of Mo, with 5 Se at 2.43 (×2), 2.45 (×2) and 2.59 Å and 3 Mo at 2.86, 2.89 and 3.44 Å. From it, that site's other neighbours are 1 Se at 3.27 Å. One H lies 1.20 Å beyond the sheet's outer plane of atoms, leaning from its nearest atom, with 1 Se at 1.48 Å. The Pd and the H are 4.75 Å apart."}, {"method": "r²SCAN+rVV10, roughly, in the small cell", "above_the_lowest_eV": 0.2, "net_spin_μB": 1, "structure": "One Pd lies 0.21 Å along the normal and 0.63 Å sideways from a site of Mo, with 5 Se at 2.42 (×2), 2.46 (×2) and 2.59 Å and 3 Mo at 2.85, 2.89 and 3.41 Å. From it, that site's other neighbours are 1 Se at 3.62 Å. One H lies 1.71 Å along the normal and 0.79 Å sideways from a site of Mo, with 1 Se at 1.48 Å. The Pd and the H are 2.42 Å apart."}, {"method": "r²SCAN+rVV10, roughly, in the small cell", "above_the_lowest_eV": 1.55, "net_spin_μB": 1, "structure": "One Pd lies 0.23 Å along the normal and 0.66 Å sideways from a site of Mo, with 5 Se at 2.42 (×2), 2.44, 2.46 and 2.73 Å and 3 Mo at 2.83 (×2) and 3.44 Å. From it, that site's other neighbours are 1 Se at 3.42 Å. One H lies 0.28 Å beyond the sheet's outer plane of atoms, with 1 Se at 1.58 Å and 1 Mo at 1.98 Å. The Pd and the H are 3.22 Å apart."}], "run_times": ["r²SCAN+rVV10 single point in our DFT code (48 atoms): 16 s on 4 vCPUs (AMD EPYC).", "r²SCAN+rVV10 rough relaxations of the search, up to eight in turn, in our DFT code, 19 runs (49 atoms): 127 to 2,970 s each on 4 vCPUs (AMD EPYC 9755).", "relaxations with a learned potential, and not DFT (49 atoms): 10 s on one shared H100.", "r²SCAN+rVV10 single point in our DFT code, 7 runs (108 to 109 atoms): 47 to 389 s each on 16 vCPUs (AMD EPYC, AMD EPYC 9755).", "r²SCAN+rVV10 relaxation in our DFT code, 14 runs (109 atoms): 178 to 620 s each on 16 vCPUs (AMD EPYC 9755).", "HSE06 single point in our DFT code (108 atoms): 20 s on one H200.", "HSE06 relaxation in our DFT code, 17 runs (109 atoms): 17 to 48 s each on one H100.", "HSE06 search for a lower electronic state in our DFT code, 5 runs (109 atoms): 63 to 93 s each on one H100.", "r²SCAN+rVV10 search for a lower electronic state in our DFT code, 6 runs (109 atoms): 867 to 4,027 s each on 16 vCPUs (AMD EPYC 9755).", "screened hybrid single point in our DFT code (108 atoms): 43 s on one H200.", "screened hybrid single point with a search for a lower electronic state in our DFT code, 5 runs (109 atoms): 140 to 188 s each on one H100.", "rev-vdW-DF2 single point in our DFT code (108 atoms): 37 s on 16 vCPUs (AMD EPYC).", "rev-vdW-DF2 relaxation with a search for a lower electronic state in our DFT code, 5 runs (109 atoms): 196 to 847 s each on 16 vCPUs (AMD EPYC 9755).", "r²SCAN+rVV10 spin–orbit single point in our DFT code (108 atoms): 20 s on one H200.", "r²SCAN+rVV10 spin–orbit single point with a search for a lower electronic state in our DFT code, 5 runs (109 atoms): 33 to 73 s each on one H100.", "r²SCAN+rVV10 single point in our DFT code (243 atoms): 16 s on one H100.", "r²SCAN+rVV10 relaxation in our DFT code, 5 runs (244 atoms): 33 to 47 s each on one H100."]}